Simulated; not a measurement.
{"formula": "BaGdF5", "space_group": "C2/c", "property": "refractive index and optical absorption", "method": {"name": "r²SCAN by independent particles, moved to HSE06's gap, without excitons, local fields, phonons or spin–orbit coupling", "program": "dft", "known_error": "We have no test on magnets, and in our tests on 54 other crystals with direct gaps over 1.2 eV, it missed the refractive index measured below the gap by 3% on average."}, "notes": ["In a magnet one shift for all transitions is crude, and those within an ion's own shell, which colour many such crystals, are missing. r²SCAN misplaces the f levels of Gd, so the transitions from or to them are unreliable.", "The onsets rest on HSE06's gap, which is too narrow in such halides, and leave out excitons, which lower a real edge and so take back part of that error. In our tests on five, that gap lay from 1.5 eV under the measured edge of absorption to 0.3 above it.", "The remaining notes are on the crystal's structure and ground state.", "The gap of a halide in r²SCAN is typically 25 to 35% too narrow, by our tests.", "r²SCAN can choose the wrong magnetic order, or give one to a crystal that really has none."], "caution": "The crystal's structure or ground state is in some doubt; see the notes after the results.", "structure": {"cell": {"a": 4.453, "b": 16.323, "c": 5.929, "beta": 92.72}, "sites": [["Ba", "4e", 0, 0.1738, 0.25], ["Gd", "4e", 0, 0.4255, 0.25], ["F", "4e", 0, 0.8798, 0.25], ["F", "8f", 0.0107, 0.3145, 0.008], ["F", "8f", 0.2291, 0.4642, 0.5956]], "relaxed_in": "r²SCAN", "starting_structure": "a guess, made by putting other elements into another crystal's structure, and relaxing or resizing it with learned potentials"}, "values": {"refractive_index_at_long_wavelengths": 1.53, "electronic_permittivity": 2.35, "refractive_index_at_589_nm": 1.54, "refractive_index_at_589_nm_by_polarisation": {"at 38° from a": 1.53, "at 41° from c": 1.55, "along b": 1.55}, "birefringence_at_long_wavelengths": 0.016, "birefringence_at_589_nm": 0.016, "abbe_number": 110, "onset_of_direct_absorption_at_1_per_μm_eV": 9.37, "onset_above_band_gap_eV": 0.09, "onset_of_direct_absorption_at_10_per_μm_eV": 9.59, "direct_absorption_at_589_nm_per_μm": 0, "efficiency_of_an_ideal_solar_cell_0.5_μm_thick_by_direct_absorption_percent": 0.0}, "ground_state": {"method": "r²SCAN", "program": "dft", "energy_above_hull_meV_per_atom": 0, "magnetic_order": "ferromagnetic", "kind_of_order_is_decided_in_this_method": false}, "notes_on_the_results": {"notes": ["Every transition is moved up by 2.56 eV, which makes the least direct gap 9.28 eV, as in HSE06. That is also its band gap.", "The transition across r²SCAN's least direct gap, at Γ, is forbidden or nearly so: its Kane energy 2|p|²/m is under 0.01 eV. The first transition at that point whose mean Kane energy is 1 eV or more lies 1.11 eV higher.", "The polarisations' onsets lie close together: their spread, from where one reaches 1 per μm to where all do, is 0.02 eV.", "Up to 16 eV, the mean ε₂, smoothed by 0.1 eV, has peaks of 0.43 at 9.7 eV, 0.65 at 10.8 eV and 4.4 at 13.8 eV.", "The remaining notes are on the crystal's structure and ground state.", "The magnetic order is undecided, since the lowest states are too close to rank with confidence.", "The gap depends on the order: in r²SCAN and on the same k-points, another state, with opposed spins and no net moment, has a gap that is 0.09 eV wider."]}, "run_times": {"this_property": ["HSE06 single point with band energies (14 atoms, 36 k-points, bands at 5 k-points, spin-polarised): 42 s on 16 vCPUs (Intel Xeon).", "r²SCAN single point with independent-particle optics (14 atoms, 200 k-points, 100-point k-mesh for the optics, 156 bands, k·p interpolation between the k-points, spin-polarised): 92 s on 16 vCPUs (Intel Xeon).", "r²SCAN single point with independent-particle optics (14 atoms, 200 k-points, 1 k-point for the optics, 68 empty bands, spin-polarised): 69 s on 16 vCPUs (Intel Xeon).", "Together these used 54 vCPU-minutes."]}}